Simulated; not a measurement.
{"material": "amorphous SiO₂/largely crystalline HfO₂ with an oxide layer of 75% Dy and 25% Al", "family": "dipole layers between amorphous silica and largely crystalline hafnia", "design": {"dopant": "Dy", "codopant": "Al", "share": 25}, "added_cations_1e14_per_cm2": {"Al": 1.81, "Dy": 5.44}, "method": "Learned potentials made this structure. NEP89 quenched the two films, and PET-MAD relaxed them, and then, with every mass set to 25 u, melted the middle of the stack at 5000 K, held it at 3200 K for 4.5 ps, cooled it to 1400 K in 9 ps and then to 100 K, and relaxed it. r²SCAN in our DFT code at 500 eV (PAW, Γ point, dipole correction) then relaxed it for up to 12 steps, towards 0.12 eV/Å. Atoms tagged 0 stayed where the potentials put them, and those tagged 2 moved as one body. The undoped stacks' and crystalline oxides' values were calculated beforehand in our DFT code, with the same PAW files. A threshold shift is the vacuum step of a blank, which is the same stack with a layer of HfO₂, less this stack's. The learned potential is poor for open 4f shells, so it melted Y in place of Dy, and only the DFT relaxation tells the two apart. There Dy is trivalent, with its 4f electrons held in the core, so their levels are left out of the gap.", "check_against_measurements": "This method missed its check: for six elements, differences between mean shifts were 0.32 V off, where 0.25 was allowed and predicting no change gives 0.44. That supports a large change's direction, and not its size. The other quantities are unchecked. Measured with Al alone, in other stacks: +40 mV for each 10¹⁴/cm² (Suarez-Segovia et al., IEEE Electron Device Letters), and +0.12 V for 0.56 nm of its oxide (Zheng et al., IEEE Transactions on Electron Devices, 2022). Measured with Dy alone, in other stacks: about −0.25 V from a 1 nm cap, of which an unknown share reached the interface (Van Elshocht et al., Journal of Vacuum Science and Technology B 27, 209, 2009).", "limits": "There is no silicon channel, gate metal or fixed charge, and the layer was put at the interface by hand. The potentials have no explicit long-range electrostatics. PET-MAD's energies favour large dipoles more than r²SCAN's do, so it probably exaggerates differences between layers. The slab's free faces can set its gap. The melt's height is fixed by an assumed volume for each oxide, which the added thickness mostly repeats.", "note": "This is one small glass. Its step scatters from glass to glass by 0.6 to 1.2 V, depending on the layer, so only the mean of many is a prediction. A state's shares are as our DFT code divides it among the atoms, and another division would give other shares.", "caution": "Some of these results are doubtful; see the notes after them.", "zero_of_the_shifts": "The blank only adds HfO₂ to HfO₂, which should shift nothing, yet its vacuum step lies 0.26 ± 0.05 V from that of the stack with no layer, for an unknown cause. So the zero of these shifts is unsure by about that much, and those from the blank were mostly more negative than the measured ones.", "threshold_shift_of_all_cells_V": {"mean": -0.287, "standard_error": 0.082, "cells": 128, "mean_from_the_stack_with_no_layer": -0.023}, "r2SCAN": {"vacuum_step_hafnia_less_silica_eV": -0.808, "slab_gap_eV": 4.081, "highest_filled_state_shares": {"O": 0.95, "Si": 0.0, "Hf": 0.05, "Dy": 0.0, "Al": 0.0}, "lowest_empty_state_shares": {"O": 0.48, "Si": 0.01, "Hf": 0.46, "Dy": 0.04, "Al": 0.01}, "threshold_shift_V": -0.78, "largest_force_left_eV_per_angstrom": 0.498, "dopants": {"Al": {"effective_coordination_number": 4.31, "oxygen_bond_angstrom": 1.805, "share_of_its_oxygens_on_Si": 0.11, "share_of_its_oxygens_on_Hf": 0.78}, "Dy": {"effective_coordination_number": 5.27, "oxygen_bond_angstrom": 2.279, "share_of_its_oxygens_on_Si": 0.44, "share_of_its_oxygens_on_Hf": 0.6}}, "Si_O_Si_bridges": 41, "oxygens_on_one_Si": 14, "O_O_bonds": 0}, "structure_from_the_learned_potentials": {"cell_angstrom": [10.5, 10.5, 29.0], "elements": "O Si O O Si O O O O O O O Si Si O O Si Si O O Si O O O O O O Si Si O Si Si O Si Si Si O Si O O O Si Si O O O O O Si Si O O Si Si O O O O O O Si O O O O Si O O O O Si O O O O Hf O O Hf O O O O O O O Hf O O O O O O Hf O O O O Hf O O O Hf Hf O O Hf Hf O O O O O O O O Hf O Hf O Hf Hf O Hf O Hf O Hf O Hf Hf O Hf O O Hf O Hf Hf O O Hf O Hf O O O Dy Dy O Dy Al Dy Dy O O O O O Dy O Al O O", "tags": "11101010001001110000010010011111101100010101111100010010000101001011001012222211221111222121212211221211112221111112122212222121211121212221121111111111111111111111", "positions_angstrom": [[1.936, 3.58, 10.071], [1.899, 8.024, 11.995], [10.347, 1.946, 10.921], [10.174, 3.996, 5.198], [4.157, 1.667, 13.12], [6.128, 1.006, 5.675], [5.717, 1.479, 10.238], [4.032, 7.667, 8.299], [0.287, 7.834, 7.513], [8.171, 8.088, 7.863], [5.314, 2.817, 13.117], [9.475, 1.37, 5.589], [5.433, 10.312, 6.57], [3.382, 3.491, 9.329], [9.846, 8.616, 9.843], [8.885, 10.365, 11.605], [9.619, 8.668, 8.263], [2.504, 10.096, 6.831], [2.319, 4.42, 5.576], [2.261, 8.677, 6.029], [0.765, 8.012, 5.969], [6.964, 6.938, 9.961], [1.303, 0.606, 6.458], [10.314, 9.224, 5.358], [8.55, 7.757, 11.963], [5.412, 8.695, 6.252], [7.575, 3.194, 5.499], [1.104, 5.216, 13.337], [4.134, 0.958, 10.281], [4.54, 4.073, 10.255], [7.134, 6.99, 11.589], [8.808, 1.375, 10.987], [10.01, 4.251, 9.854], [4.936, 7.294, 6.995], [5.08, 5.773, 15.834], [0.525, 3.44, 10.81], [6.409, 2.52, 7.802], [6.594, 1.3, 8.863], [6.242, 6.45, 7.442], [3.52, 1.851, 9.066], [8.523, 5.543, 8.421], [9.536, 8.896, 11.401], [10.264, 0.127, 6.242], [8.095, 1.313, 9.501], [0.552, 4.085, 12.291], [3.434, 1.497, 11.636], [7.398, 5.444, 12.128], [5.89, 7.684, 12.269], [9.132, 2.937, 5.906], [0.816, 5.0, 5.83], [6.099, 10.469, 8.053], [2.403, 7.981, 10.429], [6.217, 2.586, 6.177], [9.75, 4.507, 8.295], [1.607, 6.495, 12.463], [9.269, 3.171, 7.51], [0.504, 5.069, 7.428], [4.152, 6.164, 6.118], [0.719, 6.55, 5.265], [4.234, 9.841, 10.172], [3.755, 4.588, 6.349], [2.226, 4.629, 14.312], [2.544, 9.824, 8.423], [3.454, 4.271, 7.912], [0.47, 8.875, 12.171], [7.463, 6.754, 8.435], [7.871, 2.216, 11.995], [5.052, 0.313, 13.196], [3.888, 0.28, 6.429], [4.923, 3.544, 5.85], [3.332, 8.744, 9.341], [9.679, 10.195, 7.705], [8.402, 3.035, 14.954], [2.762, 2.397, 21.782], [0.037, 2.388, 21.977], [4.167, 7.638, 22.273], [2.795, 0.64, 23.733], [8.046, 0.64, 23.734], [8.152, 5.973, 19.67], [3.775, 5.908, 18.392], [0.03, 5.885, 21.982], [8.04, 4.139, 23.748], [8.718, 7.162, 15.65], [2.949, 1.873, 14.175], [3.174, 2.683, 17.778], [2.848, 8.855, 12.96], [9.413, 4.135, 22.273], [2.79, 4.137, 23.743], [0.356, 0.634, 23.792], [5.929, 2.134, 18.444], [2.754, 5.883, 21.785], [1.426, 4.26, 19.494], [8.004, 5.883, 21.787], [2.582, 2.336, 19.633], [8.013, 2.399, 21.787], [0.037, 9.383, 21.974], [3.744, 8.989, 17.913], [3.985, 3.848, 20.067], [1.504, 2.388, 23.365], [8.043, 7.636, 23.738], [9.337, 7.625, 20.196], [5.602, 7.643, 23.802], [2.397, 3.353, 15.851], [8.265, 9.135, 16.105], [6.404, 9.013, 17.314], [3.854, 0.734, 20.08], [4.166, 4.139, 22.272], [6.755, 2.391, 23.37], [5.283, 9.388, 21.981], [6.667, 7.253, 19.583], [9.643, 10.491, 15.143], [5.983, 5.872, 17.222], [7.84, 0.744, 16.887], [9.59, 2.724, 17.953], [1.43, 7.913, 19.517], [0.352, 7.636, 23.797], [5.027, 4.068, 18.31], [5.606, 0.639, 23.795], [9.418, 7.634, 22.27], [5.599, 4.139, 23.801], [10.132, 9.383, 19.479], [4.172, 0.641, 22.269], [2.791, 7.636, 23.74], [6.75, 5.888, 23.373], [5.288, 2.392, 21.98], [5.879, 0.58, 17.204], [5.28, 5.891, 21.986], [2.858, 9.462, 19.684], [2.761, 9.386, 21.784], [2.395, 6.135, 19.753], [10.487, 6.327, 16.324], [6.782, 4.428, 19.258], [1.503, 9.384, 23.365], [1.443, 7.558, 16.453], [8.013, 9.386, 21.785], [9.471, 1.845, 16.131], [0.349, 4.135, 23.799], [9.423, 0.635, 22.267], [6.753, 9.388, 23.367], [1.354, 0.251, 19.354], [5.481, 1.454, 15.616], [1.499, 5.883, 23.369], [3.973, 7.668, 20.162], [5.29, 7.516, 18.32], [3.053, 9.715, 15.406], [6.939, 9.573, 14.641], [9.555, 9.076, 17.687], [7.974, 2.407, 19.515], [4.945, 8.746, 13.861], [10.344, 5.623, 14.321], [6.228, 3.671, 11.409], [10.412, 4.204, 18.518], [6.942, 1.21, 14.026], [1.513, 0.105, 14.374], [9.297, 4.184, 20.116], [9.181, 0.539, 20.11], [0.918, 4.497, 16.813], [4.269, 7.229, 15.792], [4.264, 4.394, 16.197], [8.078, 5.234, 14.269], [6.038, 5.695, 14.578], [2.982, 8.336, 16.414], [9.552, 5.749, 18.072], [0.948, 1.901, 15.714]]}, "structure_after_r2SCAN": {"cell_angstrom": [10.5, 10.5, 29.0], "elements": "O Si O O Si O O O O O O O Si Si O O Si Si O O Si O O O O O O Si Si O Si Si O Si Si Si O Si O O O Si Si O O O O O Si Si O O Si Si O O O O O O Si O O O O Si O O O O Si O O O O Hf O O Hf O O O O O O O Hf O O O O O O Hf O O O O Hf O O O Hf Hf O O Hf Hf O O O O O O O O Hf O Hf O Hf Hf O Hf O Hf O Hf O Hf Hf O Hf O O Hf O Hf Hf O O Hf O Hf O O O Dy Dy O Dy Al Dy Dy O O O O O Dy O Al O O", "tags": "11101010001001110000010010011111101100010101111100010010000101001011001012222211221111222121212211221211112221111112122212222121211121212221121111111111111111111111", "positions_angstrom": [[2.043, 3.547, 10.093], [1.955, 7.792, 11.967], [10.397, 1.891, 10.717], [10.174, 3.996, 5.198], [4.281, 1.194, 12.996], [6.128, 1.006, 5.675], [5.751, 1.424, 10.251], [4.032, 7.667, 8.299], [0.287, 7.834, 7.513], [8.171, 8.088, 7.863], [5.386, 2.361, 13.098], [9.475, 1.37, 5.589], [5.433, 10.312, 6.57], [3.484, 3.476, 9.331], [9.84, 8.679, 9.845], [8.986, 10.427, 11.681], [9.619, 8.668, 8.263], [2.504, 10.096, 6.831], [2.319, 4.42, 5.576], [2.261, 8.677, 6.029], [0.765, 8.012, 5.969], [7.011, 6.937, 9.959], [1.303, 0.606, 6.458], [10.314, 9.224, 5.358], [8.5, 7.856, 11.953], [5.412, 8.695, 6.252], [7.575, 3.194, 5.499], [1.417, 4.873, 13.24], [4.186, 0.89, 10.218], [4.635, 4.034, 10.284], [7.353, 6.76, 11.544], [8.854, 1.4, 10.897], [10.103, 4.271, 9.826], [4.936, 7.294, 6.995], [5.533, 4.939, 15.341], [0.589, 3.37, 10.714], [6.409, 2.52, 7.802], [6.594, 1.3, 8.863], [6.242, 6.45, 7.442], [3.598, 1.838, 9.033], [8.523, 5.543, 8.421], [9.582, 8.906, 11.416], [10.264, 0.127, 6.242], [8.112, 1.221, 9.454], [0.521, 3.916, 12.242], [3.441, 1.278, 11.594], [7.941, 5.277, 11.899], [5.974, 6.964, 12.317], [9.132, 2.937, 5.906], [0.816, 5.0, 5.83], [6.099, 10.469, 8.053], [2.438, 7.897, 10.406], [6.217, 2.586, 6.177], [9.75, 4.507, 8.295], [1.819, 6.22, 12.402], [9.269, 3.171, 7.51], [0.504, 5.069, 7.428], [4.152, 6.164, 6.118], [0.719, 6.55, 5.265], [4.29, 9.768, 10.108], [3.755, 4.588, 6.349], [2.578, 4.049, 13.959], [2.544, 9.824, 8.423], [3.454, 4.271, 7.912], [0.513, 8.602, 12.137], [7.463, 6.754, 8.435], [7.937, 2.33, 11.858], [5.248, -0.106, 12.887], [3.888, 0.28, 6.429], [4.923, 3.544, 5.85], [3.324, 8.717, 9.324], [9.679, 10.195, 7.705], [8.804, 2.311, 14.649], [3.148, 1.459, 21.45], [0.422, 1.451, 21.645], [4.552, 6.7, 21.94], [3.18, -0.298, 23.401], [8.432, -0.297, 23.401], [8.494, 5.049, 19.366], [4.287, 4.979, 18.025], [0.416, 4.947, 21.649], [8.426, 3.202, 23.416], [8.921, 6.507, 15.285], [3.211, 1.197, 14.193], [3.581, 1.949, 17.418], [2.913, 8.586, 12.97], [9.799, 3.198, 21.94], [3.176, 3.199, 23.41], [0.741, -0.304, 23.46], [6.231, 1.206, 18.245], [3.14, 4.945, 21.453], [1.812, 3.323, 19.21], [8.389, 4.945, 21.455], [3.079, 1.579, 19.303], [8.399, 1.461, 21.454], [0.423, 8.446, 21.641], [4.15, 7.943, 17.65], [4.416, 2.99, 19.715], [1.89, 1.45, 23.032], [8.429, 6.698, 23.406], [9.73, 6.672, 19.889], [5.988, 6.705, 23.47], [2.688, 2.822, 15.622], [8.552, 8.457, 15.809], [6.765, 8.214, 16.97], [4.111, -0.211, 19.724], [4.552, 3.202, 21.94], [7.141, 1.453, 23.037], [5.669, 8.45, 21.648], [7.064, 6.391, 19.252], [10.122, 9.711, 15.102], [6.459, 5.043, 16.706], [8.269, -0.049, 16.874], [9.964, 2.016, 17.634], [1.816, 6.807, 19.092], [0.738, 6.699, 23.465], [5.445, 3.184, 17.845], [5.992, -0.298, 23.462], [9.804, 6.696, 21.937], [5.985, 3.202, 23.469], [10.463, 8.409, 19.134], [4.558, -0.296, 21.936], [3.177, 6.698, 23.407], [7.136, 4.951, 23.04], [5.673, 1.454, 21.647], [6.241, -0.176, 16.841], [5.665, 4.953, 21.654], [3.206, 8.469, 19.352], [3.146, 8.449, 21.452], [2.888, 5.155, 19.403], [10.745, 6.03, 16.277], [7.173, 3.538, 18.806], [1.889, 8.446, 23.032], [1.841, 7.175, 15.809], [8.398, 8.449, 21.453], [9.775, 1.105, 15.879], [0.735, 3.197, 23.466], [9.809, -0.302, 21.935], [7.139, 8.45, 23.034], [1.632, -0.977, 18.835], [6.023, 1.074, 15.448], [1.885, 4.946, 23.036], [4.361, 6.697, 19.85], [5.749, 6.607, 17.939], [3.879, 9.092, 15.367], [7.211, 9.226, 14.478], [9.947, 7.842, 17.3], [8.377, 1.47, 19.147], [5.233, 8.414, 13.693], [10.784, 5.202, 14.364], [6.132, 3.83, 11.775], [10.802, 3.47, 18.206], [7.142, 0.9, 13.651], [1.944, -0.628, 14.663], [9.673, 3.296, 19.798], [9.573, -0.41, 19.741], [1.413, 4.092, 16.675], [4.732, 6.408, 15.303], [4.624, 3.644, 15.784], [8.668, 4.565, 13.906], [6.446, 4.628, 14.043], [3.522, 7.521, 16.059], [9.822, 4.944, 17.779], [1.233, 1.346, 15.626]]}, "notes_on_the_results": {"known_limit": "Where our DFT code holds a lanthanide's 4f shell in the core, it uses pslibrary's PAW files with an added f projector. That projector was set by agreement with VASP, so a repeat in VASP isn't wholly independent. "}, "run_times": ["melt and quench of 2 cells with the learned potential PET-MAD, 64 runs (164 atoms): 2,226 to 5,604 s each on 4 vCPUs (AMD EPYC, Intel Xeon).", "r²SCAN relaxation in our DFT code, 128 runs (164 atoms): 126 to 999 s each on 16 vCPUs (AMD EPYC, Intel Xeon).", "HSE06 single point in our DFT code, 4 runs (164 atoms): 630 to 1,630 s each on 16 vCPUs (AMD EPYC, Intel Xeon)."]}